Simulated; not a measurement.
{"formula": "LaBiO3", "space_group": "R-3", "property": "lattice thermal conductivity", "of": {"temperature_K": 300}, "method": {"name": "the phonons' Boltzmann equation with three-phonon, four-phonon and isotope scattering, and wave-like tunnelling between branches, on forces from r²SCAN", "program": "The DFT code, phono3py 4.13 and FourPhonon 1.3, with our own scripts for the force constants", "known_error": "In our test of r²SCAN near 300 K on 7 crystals with such strongly damped phonons, it was typically a factor of 1.4 from the measured value, and mostly too low."}, "notes": ["The crystal is taken as perfectly ordered, and any mixing of its elements on one kind of site, as in a solid solution, would usually lower the conductivity, and greatly if their masses differ widely.", "The conductivity is a mean over directions, for the perfect lattice as it is at 0 K, whether or not that survives to this temperature.", "The force constants were fitted to the forces in 142 randomly displaced supercells, with Born charges found by perturbation theory with r²SCAN.", "The strongest bonds set the cubic forces' share, which says little of a loosely held atom.", "The carriers' medians are weighted by the heat that each mode carries, and that of the free path needn't be the product of the other two. These medians follow whichever modes still carry the heat, so more scattering can raise them.", "Branches are counted from the lowest at each wavevector.", "The phonons' mesh has 1,215 wavevectors, and a listed mode's share of the heat is that of all its equivalent wavevectors together. The modes nearest Γ also stand for the longer waves that the mesh misses, so their shares, and those of the lowest frequencies, depend on the mesh.", "Tunnelling between branches is in the conductivity, and is left out of the shares of the heat and of the medians.", "The grains' walls are taken to scatter every phonon. The values by axis within one grain have the bulk crystal's tunnelling.", "Wavevectors q are in the reciprocal axes of the conventional cell.", "The vibrations are calculated without spin–orbit coupling, which can shift them with such heavy atoms.", "The remaining notes are on the crystal's structure and ground state.", "With spin–orbit coupling a gap in r²SCAN is usually too narrow, so it needn't be nearer the real one than the gap without."], "caution": "Some of these results are doubtful; see the notes after them.", "values": {"conductivity_W_per_m_K": 2.2, "conductivity_by_axis_W_per_m_K": {"a": 2.2, "b": 2.2, "c": 2.0}, "isotopically_pure_conductivity_W_per_m_K": 2.2, "conductivity_in_100_nm_grains_W_per_m_K": 1.8, "conductivity_by_axis_within_one_100_nm_grain_W_per_m_K": {"a": 1.9, "b": 1.9, "c": 1.7}, "frequency_below_which_heat_is_carried_in_100_nm_grains_cm-1": {"50%": 48, "90%": 289}, "percent_of_heat_by_the_lowest_three_branches_in_100_nm_grains": 61, "lattice_thermal_diffusivity_mm2_per_s": 1.0, "isochoric_heat_capacity_MJ_per_m3_K": 2.08, "heat_carriers": {"median_free_path_nm": 10, "median_speed_km_per_s": 1.9, "median_lifetime_ps": 4.6, "percent_of_heat_capacity_that_carries_half_the_heat": 1.8}, "frequency_below_which_heat_is_carried_cm-1": {"50%": 41, "90%": 268}, "percent_of_heat_by_frequency_cm-1": {"0 to 50": 59, "50 to 100": 18, "100 to 150": 6, "150 to 200": 3, "200 to 250": 3, "250 to 300": 4, "300 to 350": 2, "350 to 400": 1, "over 400": 4}, "percent_of_heat_by_branch": {"1": 22, "2": 27, "3": 18, "4": 3, "5": 2, "6": 2, "7 to 30": 25}, "modes_that_carry_the_most_heat": [{"branch": 2, "at": "q = (1/9, 0, 0)", "equivalent_wavevectors": 6, "frequency_cm-1": 15, "speed_km_per_s": 2.3, "lifetime_ps": 56, "percent_of_heat": 4.4}, {"branch": 3, "at": "q = (1/9, 0, 0)", "equivalent_wavevectors": 6, "frequency_cm-1": 27, "speed_km_per_s": 4.0, "lifetime_ps": 12, "percent_of_heat": 2.6}, {"branch": 2, "at": "q = (0, 1/9, 1/5)", "equivalent_wavevectors": 6, "frequency_cm-1": 16, "speed_km_per_s": 2.0, "lifetime_ps": 51, "percent_of_heat": 2.5}, {"branch": 1, "at": "q = (1/9, 0, 0)", "equivalent_wavevectors": 6, "frequency_cm-1": 10, "speed_km_per_s": 1.9, "lifetime_ps": 46, "percent_of_heat": 2.5}, {"branch": 2, "at": "q = (1/9, 0, 1/5)", "equivalent_wavevectors": 6, "frequency_cm-1": 18, "speed_km_per_s": 2.2, "lifetime_ps": 33, "percent_of_heat": 1.8}, {"branch": 1, "at": "q = (1/9, 0, 1/5)", "equivalent_wavevectors": 6, "frequency_cm-1": 16, "speed_km_per_s": 2.2, "lifetime_ps": 29, "percent_of_heat": 1.7}, {"branch": 3, "at": "q = (0, 1/9, 1/5)", "equivalent_wavevectors": 6, "frequency_cm-1": 31, "speed_km_per_s": 3.8, "lifetime_ps": 9.5, "percent_of_heat": 1.6}, {"branch": 3, "at": "q = (1/9, 0, 1/5)", "equivalent_wavevectors": 6, "frequency_cm-1": 28, "speed_km_per_s": 3.6, "lifetime_ps": 11, "percent_of_heat": 1.6}], "heat_capacity_weighted_anharmonic_linewidth_percent_of_frequency": 5.9, "cubic_forces_at_classical_thermal_displacements_percent_of_harmonic": 17, "four_phonon_percent_of_heat_carrying_phonons_scattering": 10, "tunnelling_percent_of_conductivity": 22}, "structure": {"cell": {"a": 6.328, "c": 14.963}, "sites": [["La", "6c", 0, 0, 0.1304], ["Bi", "6c", 0, 0, 0.3525], ["O", "18f", 0.0354, 0.2782, 0.7429]], "relaxed_in": "r²SCAN", "starting_structure": "a calculated one from the Alexandria database"}, "ground_state": {"method": "r²SCAN", "program": "dft", "energy_above_hull_meV_per_atom": 84, "magnetic_order": "none"}, "notes_on_the_results": {"notes": ["The conductivity would be 9% higher without four-phonon scattering, and 1% lower in the relaxation-time approximation.", "Our own correction for the longest sound waves, which phono3py's mesh samples poorly, gives 8% of the conductivity.", "Tunnelling isn't calculated again for the mean values without four-phonon scattering, with one isotope of each element and in grains, but is held at 0.48 W/(m K).", "By the fitted force constants, the lowest optical mode at Γ is 93 cm⁻¹, moving the atoms mostly perpendicular to c, with 79% of its kinetic energy on Bi and 16% on La; and the lowest mode of the waves that double the cell, at q = (0, 0, 3/2), is 21 cm⁻¹, moving the atoms mostly along c, with 45% of its kinetic energy on Bi, 37% on La and 19% on O. Under 40 cm⁻¹ the fit can be off by tens of cm⁻¹, and can hide a weak instability.", "At 300 K its phonons are strongly damped. Heat then also shifts their frequencies, which is left out, and can change the value by a third or more.", "A separate calculation of its harmonic spectrum, by frozen waves, found no imaginary mode at its own wavevectors.", "The remaining notes are on the crystal's structure and ground state.", "Another structure of this formula, one built by analogy with a form of LaAsO₃, in space group P2_1/m, lies 5 meV per atom below the crystal.", "Without spin–orbit coupling, a wide gap in r²SCAN of an oxide of Bi is typically within about 10% of the measured edge of absorption."]}, "run_times": {"this_property": ["Drawing of randomly displaced supercells: 2 s on 4 vCPUs (Intel Xeon).", "r²SCAN single point, 130 runs: from 11 s (30 atoms, 4 k-points) to 39 s (40 atoms, 2×2×2 k-mesh) on 4 vCPUs (AMD EPYC), summing to 49 min.", "r²SCAN single point, 16 runs (50 atoms): from 12 s to 17 s (both of those: 2×2×2 k-mesh) on 16 vCPUs, summing to 3.8 min.", "r²SCAN DFPT permittivity and Born charges with their ground state (10 atoms, 4×4×4 k-mesh, further k-points of its own for the field's response): 15 s on 16 vCPUs (AMD EPYC).", "phono3py and FourPhonon, phonon Boltzmann transport with three-phonon scattering and randomly sampled four-phonon processes, after a fit of force constants to given forces (10 atoms, 1,215 three-phonon q-points): 6.9 min on 16 vCPUs (Intel Xeon).", "Together these used 6.2 vCPU-hours."]}}